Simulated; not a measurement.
{"formula": "LiTbSe2", "space_group": "R-3m", "property": "point defect", "of": {"defect": "interstitial Li"}, "method": {"name": "HSE06 supercell at one k-point, with the atoms held where r²SCAN left them after a search in PBEsol, and corrected for its size", "program": "VASP 6.6.1, with our DFT code for the band gap and the permittivities, and pydefect 0.10.1 for the correction"}, "notes": ["Charges from +1 to −1 were calculated, in a supercell of 48 atoms whose images lie 10.7 Å apart. There, at one mean-value k-point, away from Γ, VASP relaxed six defect structures with PBEsol, and then, with r²SCAN, the best at each charge that the defect held. A relaxation stops, often at its first step in the second functional, once it is predicted to gain under 4 meV more in the first or 8 meV in the second, and that gain is counted. One that runs out of steps may have up to 50 meV left. The size correction (after Kumagai and Oba) uses a static permittivity of 17 to 21 by axis.", "Only its likeliest places were calculated, so a lower one may have been missed. Only the nearest neighbours are listed, so longer bonds may be left out.", "A shallow level's depth isn't the hybrid's own, since the model takes its mass and permittivity from the study in r²SCAN.", "The remaining notes are on the crystal's structure and ground state.", "Tb is calculated as trivalent, with its 4f electrons held in the core, so their moment and levels are left out. Its PAW file is pslibrary's, regenerated with an added f projector that was set by agreement with VASP.", "The gap in r²SCAN is typically 20 to 30% too narrow, by our tests."], "caution": "Some of these results are doubtful; see the notes after them.", "values": {"host_band_gap_eV": 2.31, "stable_charges": [1, 0], "transition_levels": [{"charges": "+1/0", "above_valence_band_eV": 2.29, "below_conduction_band_eV": 0.02, "kind": "shallow donor"}]}, "structure": {"cell": {"a": 4.074, "c": 19.484}, "sites": [["Li", "3a", 0, 0, 0], ["Tb", "3b", 0, 0, 0.5], ["Se", "6c", 0, 0, 0.2507]], "relaxed_in": "r²SCAN", "starting_structure": "a calculated one from the Materials Project"}, "ground_state": {"method": "r²SCAN", "program": "our DFT code", "energy_above_hull_meV_per_atom": 0, "magnetic_order_without_4f_moments": "none"}, "notes_on_the_results": {"notes": ["VASP then ran HSE06 on two of the defect's structures and on the perfect cell, with the atoms held. Those are the states that were stable in r²SCAN or might become so, and the hybrid hasn't tested any other charge. The valence-band top is the perfect cell's highest level, moved by r²SCAN's step from its k-point to the true top, and the gap of 2.3 eV is HSE06's by our DFT code. The 4f electrons of Tb are held in the core, so any band edge, level or trapping that they would bring is left out.", "As the Fermi level rises through the gap, the defect's charge goes from +1 to 0. (+1/0) is shallow: no deeper state of its electron was found, and a hydrogen-like model with a calculated band mass of 0.43 free-electron masses binds it by roughly 0.016 eV. No negative state was found to be stable in the gap.", "Counting from the valence-band top, the study from r²SCAN's energies, in the same gap, has (+1/0) shallow, about 0.016 eV from the conduction-band bottom by a hydrogen-like model.", "At a charge of +1, it has 4 Se at 2.35 to 2.52 Å and 3 Li at 2.85 Å.", "In HSE06 some of the charge is in a band at a charge of 0, so that state is left out.", "These further numbers aren't settled. A state at a charge of 0 isn't counted, since some of the charge is in a band. If it is counted, then by HSE06's own states, at +1 and 0, (+1/0) lies 0.11 eV inside the conduction band. The energy of so spread an electron depends on the cell. At its one k-point, the perfect crystal's lowest empty level lies 0.38 eV above the conduction-band bottom, and the electron gains up to 0.12 eV by exchange with itself.", "The remaining notes are on the crystal's structure and ground state.", "Learned potentials relaxed some other structures of this formula and put them higher, and DFT didn't calculate them, so one may still be lower."], "on_the_method": {"known_error": "This sort of defect wasn't checked systematically, but donors' levels deeper than 0.1 eV were 0.3 eV from measured ones on average, and anion vacancies' 0.5 eV."}}, "run_times": {"this_property": ["Our DFT code, r²SCAN single point (4 atoms, 108 k-points): 7 s on 4 vCPUs (AMD EPYC).", "Our DFT code, HSE06 single point with band energies (4 atoms, 108 k-points, bands at 1 k-point): 25 s on 16 vCPUs (AMD EPYC).", "Our DFT code, r²SCAN single point with band energies (4 atoms, 196 k-points, bands at 4 k-points): 8 s on 4 vCPUs (AMD EPYC).", "Our DFT code, r²SCAN DFPT Γ-point phonons, permittivity and Born charges with their ground state (4 atoms, 108 k-points, 864-point k-mesh for the field's response in a reduced basis, 1,176-point k-mesh for the sum of the electric susceptibility): 3.1 min on 4 vCPUs (Intel Xeon 6975P-C).", "Our DFT code, r²SCAN DFPT Γ-point phonons with their ground state (4 atoms, 392 k-points): 1.7 min on 4 vCPUs (Intel Xeon 6975P-C).", "pydefect, finite-size charge corrections, 7 runs: 2 to 3 s each on 4 vCPUs, summing to 15 s.", "Its runs, timed or not, include those on the perfect crystal, and the semilocal search for the defect's structures."]}}